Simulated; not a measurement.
{"formula": "Sr3GaN3", "space_group": "R3m", "property": "band gap", "method": {"name": "HSE06, without phonons or spin–orbit coupling, but for the values that name the coupling", "program": "dft", "known_error": "In our tests on 150 semiconductors to which it gave 1 to 4 eV, HSE06 missed the measured gap by 0.3 eV on average, and was up to about 1 eV too narrow in ionic ones."}, "notes": ["HSE06's band edges were sought on its k-mesh, at points where the ground state's bands lie at or near their edges, and where its own levels pointed to a narrower gap. So a place that symmetry doesn't fix is usually taken from those bands, and is only rough.", "Coordinates of k are in the reciprocal axes of the conventional cell."], "values": {"band_gap_eV": 1.93, "gap_type": "indirect", "valence_top_at": "near k = (0.02, 0.34, 0.02)", "conduction_bottom_at": "Γ", "least_direct_gap_eV": 1.98, "least_direct_gap_at": "Γ", "band_gap_with_spin_orbit_eV": 1.92}, "structure": {"cell": {"a": 10.943, "c": 4.022}, "sites": [["Sr", "9b", 0.1518, 0.8482, 0], ["Ga", "3a", 0, 0, 0.8005], ["N", "9b", 0.2331, 0.7669, 0.5151]], "relaxed_in": "r²SCAN", "starting_structure": "a calculated one from the Alexandria database"}, "ground_state": {"method": "r²SCAN", "program": "dft", "energy_above_hull_meV_per_atom": 112, "band_gap_eV": 1.35, "magnetic_order": "none"}, "notes_on_the_results": {"notes": ["At their nearest, the two edges' k-points lie 0.23 Å⁻¹ apart.", "The gap with spin–orbit coupling is HSE06's, less the 0.01 eV that the coupling takes from the gap in r²SCAN on this structure.", "The remaining notes are on the crystal's structure and ground state.", "The crystal lies 112 meV per atom above another structure of this formula, a measured one (COD 4313275) in space group P6_3/m."]}, "run_times": {"this_property": ["HSE06 single point with band energies (7 atoms, 112 k-points, bands at 4 k-points): 33 s on 16 vCPUs (Intel Xeon).", "r²SCAN+SOC single point with band energies (7 atoms, 112 k-points, with a search for the band edges over many further k-points): 10 s on 16 vCPUs (AMD EPYC).", "Together these used 11 vCPU-minutes.", "Of these, the runs added for a study of the band edges with spin–orbit coupling (methods run: r²SCAN+SOC) used 2.7 vCPU-minutes.", "A calculation may also rest on runs that weren't added for it."]}}